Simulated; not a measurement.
{"formula": "V2MoSn", "space_group": "P4/mmm", "property": "relaxed structure and formation energy", "method": {"name": "r²SCAN", "program": "dft", "known_error": "On magnetic metals in our tests, it missed measured formation enthalpies by 0.08 eV per atom and volumes by 2% on average. Its competing phases and elements may have used any of our builds. Put on one zero, their energies agreed within 0.13 meV per atom in nine of ten, but about one magnetic run in fifty ended in another state."}, "notes": ["A learned potential took the relaxation's first steps, and DFT finished it. No distortion of lower symmetry was looked for, except any that an order of spins or orbitals brings, so the crystal may be unstable against one.", "The values with spin–orbit coupling rest on a further run, with no atom moved and the spins started along c. All the others leave it out.", "The hull is built from a list of measured and predicted phases of these elements, in the same method. Most of those were relaxed by a learned potential and then loosely by DFT, which in a few left the potential's cell as it was.", "In our tests the cohesive energies of 22 transition metals missed by 0.4 eV per atom on average, and a compound carries its elements' errors in proportion.", "The states at the Fermi level are averaged over about 0.1 eV.", "The formation energy is relative to bcc V, bcc Mo and grey Sn.", "Our list of phases has no other structure of this formula, so none was compared.", "r²SCAN puts grey tin, the reference for Sn, about 0.1 eV per atom too far below white tin, the metal (against the real difference in Mehl et al., arXiv:2010.07168). So a metal's formation energy can be about 0.1 eV too high for each Sn atom, as our fit to measured intermetallics also finds, with a wide scatter. That changes its energy above the hull only where elemental Sn is a competing phase."], "caution": "Some of these results are doubtful; see the notes after them.", "values": {"formation_energy_eV_per_atom": -0.038, "energy_above_hull_meV_per_atom": 107, "cohesive_energy_eV_per_atom": 4.6, "band_gap_eV": 0.0, "states_at_fermi_level_per_eV_per_atom": 0.59, "unenhanced_sommerfeld_coefficient_mJ_per_K2_per_mol_of_atoms": 1.38, "density_g_per_cm3": 8.34, "volume_Å3_per_atom": 15.75, "magnetic_order": "ferromagnetic", "kind_of_order_is_decided_in_this_method": false, "net_moment_μB_per_formula_unit": 0.63, "formation_energy_with_spin_orbit_eV_per_atom": -0.037, "band_gap_with_spin_orbit_eV": 0.0, "states_at_fermi_level_with_spin_orbit_per_eV_per_atom": 0.58, "dimensions_of_bonding": 3, "is_polar": false, "nearest_neighbours_Å": {"V–V": 2.59, "V–Mo": 2.66, "V–Sn": 2.83}, "neighbours": {"V": "6 V (1 at 2.59, 1 at 3.24 and 4 at 3.29 Å), 4 Mo at 2.66 Å and 4 Sn at 2.83 Å", "Mo": "8 V at 2.66 Å, 2 Sn at 2.91 Å and 4 Mo at 3.29 Å", "Sn": "8 V at 2.83 Å, 2 Mo at 2.91 Å and 4 Sn at 3.29 Å"}, "lowest_mixture_of_other_formulas": [{"formula": "V2Sn", "space_group": "I4/mmm", "share_of_atoms": 0.562, "formation_energy_eV_per_atom": -0.17, "structure_is_from": "OQMD"}, {"formula": "VMo2", "space_group": "I4/mmm", "share_of_atoms": 0.375, "formation_energy_eV_per_atom": -0.131, "structure_is_from": "Alexandria"}, {"formula": "Sn", "share_of_atoms": 0.062}], "energy_above_that_mixture_meV_per_atom": 107}, "structure": {"cell": {"a": 3.287, "c": 5.83}, "sites": [["V", "2g", 0, 0, 0.2223], ["Mo", "1c", 0.5, 0.5, 0], ["Sn", "1d", 0.5, 0.5, 0.5]], "relaxed_in": "r²SCAN", "before_relaxation": {"source": "a calculated one from the Alexandria database", "space_group": "P4/mmm", "cell": {"a": 3.311, "c": 5.848}, "sites": [["V", "2g", 0, 0, 0.221], ["Mo", "1c", 0.5, 0.5, 0], ["Sn", "1d", 0.5, 0.5, 0.5]]}}, "notes_on_the_results": {"notes": ["The magnetic order is undecided, since the lowest states are too close to rank with confidence. DFT often gives a metal weak moments that the real one lacks, so this one's may not be real."]}, "run_times": {"relaxation_and_ground_state": ["The learned potential PET-OMat, first guess at the structure, which DFT may not use (4 atoms): 9 s on 4 vCPUs (AMD EPYC).", "r²SCAN single point, 16 runs: from 9 s (4 atoms, 486 k-points, light settings) to 66 s (8 atoms, 256 k-points, spin-polarised, light settings) on 4 vCPUs (Intel Xeon), summing to 6.0 min.", "r²SCAN relaxation, 3 runs (4 atoms, 576 k-points, spin-polarised): from 30 s (5 steps) to 69 s (2 steps) on 4 vCPUs (Intel Xeon), summing to 2.3 min.", "r²SCAN relaxation, 2 runs (4 atoms, 3,136 k-points, spin-polarised, 5 steps): 9 to 13 s each on 16 vCPUs (AMD EPYC).", "r²SCAN single point with band energies (4 atoms, 3,136 k-points, bands at 306 k-points, spin-polarised): 8 s on 16 vCPUs (AMD EPYC).", "r²SCAN single point with density of states (4 atoms, 2,250 k-points, spin-polarised): 24 s on 4 vCPUs (Intel Xeon).", "r²SCAN+SOC single point with density of states (4 atoms, 2,250 k-points): 13 s on 16 vCPUs (AMD EPYC).", "Together these used 47 vCPU-minutes."]}}